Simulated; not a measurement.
{"step": "Al(iPr-amd)Cl2* → AlCl2* + iPr-amd*", "abbreviations": {"iPr-amd": "N,N'-diisopropylacetamidinate, C8H17N2"}, "face": "Ni₂Al₃(10-11)", "about": "Part of a network of reactions for the thermal atomic layer deposition of Ni2Al3 on itself. The slab was cut from the crystal at rev-vdW-DF2's lattice (a = 4.023, c = 4.895 Å), and is 8.5 Å thick, with its lowest 56% of atoms held and Al outermost. In rev-vdW-DF2 it had the lowest surface energy of 27 endings of 9 low-index faces that aren't polar, each in its smallest cell, at chemical potentials midway between those of the film's equilibria with its two neighbouring solids. In rev-vdW-DF2's tests of this slab with Cl, CO and an adatom, a finer k-mesh than the energies' moved an energy of adsorption by up to 0.01 eV (0.9%), a wider cell (where the site was the same) by 0.01 eV (0.9%), and more held layers by 0.04 eV (2.9%), where the percentages are of those energies' mean size.", "method": "Plane-wave PAW DFT in our DFT code. rev-vdW-DF2 made the structures and vibrations, from starts that learned potentials proposed, and r²SCAN+rVV10, optB88-vdW and RPBE are single points on those structures. optB88-vdW is close kin to rev-vdW-DF2, so their agreement shows little, and RPBE has no dispersion, so it binds large fragments too weakly. A star marks what is adsorbed. Each fragment is alone in its cell on a clean face, where a film that grows is crowded and rough. Energies are electronic, with no zero-point energy unless they say so. The slab is Al96Ni48, with its lowest 80 atoms held, in a cell of 1.93 nm² by 27.5 Å, with a dipole correction. Its k-mesh is 2×2 shifted for structures and 3×3 for energies, which are extrapolated from a Gaussian smearing of 0.2 eV. Each energy had a search for lower electronic states. rev-vdW-DF2's also tested for a magnet, and the other methods have spin only where it found one. Wavenumbers are with the slab held still, so by the reduced mass the stretch of a bond to one of its atoms is too low, by up to about half where that atom is much the lighter. Reactants and products are each at their lowest found, and apart, from runs that aren't among those timed here. Free molecules and solids were relaxed in rev-vdW-DF2 too, in cells and meshes of their own, and each method has one cutoff for them and the slab. Atoms count as bonded within 1.22 times the sum of their covalent radii plus 0.1 Å, and hollows of different stacking aren't told apart.", "search": "The learned potential PET-MAD began 32 scans, and refined the lowest, which it also tried at 24 other places. Another learned potential climbed from 32 copies of the lowest tops. DFT tried 2 of the lowest paths, and a lower one may exist. Moves between sites and conformers are taken to be faster than the step. One calculator jumped between all these structures, which is the likely cause of any warning on its trajectory's energy.", "known_errors": ["Against 15 barriers of small molecules on Ru, Rh, Ir and NiAl, derived from measurements (three are those of functionals that match molecular beams, one of them RPBE), the mean absolute error was 0.41 eV (46% of the mean size) in rev-vdW-DF2, 0.50 (55%) in r²SCAN+rVV10, 0.35 (39%) in optB88-vdW and 0.16 (18%) in RPBE. On average rev-vdW-DF2 put the 7 from the gas 0.56 eV (77%) too low, the 5 splittings on the surface 0.29 eV (31%) too low and the 3 recombinations 0.28 eV (22%) too high. In rev-vdW-DF2, 29 differences between them of over 0.2 eV (0.87 on average) were 58% off, and 86% had the right sign. So rev-vdW-DF2 missed our pass mark (0.2 eV and 25%, with differences under 50% off and 85% right in sign). RPBE met it. Trends between faces are barely tested. No measured case had a halogen, a precursor or a large ligand, or was on Mo or a silicide.", "In all 26 whole reactions that were checked against tabulated enthalpies (of metal halides, carbonyls and RuO₄), all four methods put the way from the gaseous precursor to the film too far uphill, by a mean 1.6 to 1.9 eV a molecule (47% to 57% of the mean size). Their spread doesn't show this error, and how it's shared among the steps is unknown.", "A random 162 steps were searched again on PET-MAD alone, about three times as hard and from another seed. In rev-vdW-DF2 its top was over 0.1 eV lower (about 14% of a typical barrier) in 24, and that much higher in 11. Only 10 of the lower ones were converged saddles that lead to the products, and those were at most 0.5 eV lower.", "As a test of the program alone, VASP made r²SCAN+rVV10 single points on the same structures for 1099 steps of smaller fragments without spin. Its barriers differed from our DFT code's by a mean 0.004 eV (0.6% of their mean size), and by at most 0.03."], "outcome": "The top is a saddle that was converged on DFT's forces, with a negative curvature along its mode. DFT relaxations from its two sides gave the structures before and after it. Those could stop at 0.05 eV/Å, so either may be a shelf and no true minimum.", "top_above_the_reactants_eV": {"rev-vdW-DF2": 0.65, "r²SCAN+rVV10": 0.78, "optB88-vdW": 0.71, "RPBE": 0.43, "range": "0.35 eV, 54% of their mean size (0.13 eV without RPBE)"}, "top_above_the_free_molecule_eV": {"rev-vdW-DF2": -1.07, "r²SCAN+rVV10": -1.04, "optB88-vdW": -1.19, "RPBE": 0.96, "range": "2.15 eV, 202% of their mean size (0.15 eV without RPBE)", "signs": "differ, but only by RPBE's"}, "reaction_energy_eV": {"rev-vdW-DF2": -0.47, "r²SCAN+rVV10": -0.33, "optB88-vdW": -0.43, "RPBE": -1.21, "range": "0.88 eV, 144% of their mean size (0.14 eV without RPBE)", "signs": "agree"}, "rates": {"about": "By transition-state theory, at kT/h over the highest in free energy of the top and the two sides, with no tunnelling, diffusion or count of equivalent paths. Where two fragments meet, a constant is per site, and is to be multiplied by both coverages. The adsorbate's atoms vibrate harmonically on a rigid slab, with imaginary modes and those under 50 cm⁻¹ raised to that, which understates the entropy of what is loosely bound.", "°C": [200, 300, 400], "forward": {"rev-vdW-DF2_zero_point_change_to_the_top_eV": 0.02, "rev-vdW-DF2_prefactor_over_the_top_at_300_°C_per_s": "4.9e+13", "log10_rate_constant_per_s": {"rev-vdW-DF2": [6.4, 7.8, 8.7], "r²SCAN+rVV10": [5.0, 6.6, 7.7], "optB88-vdW": [5.9, 7.3, 8.3], "RPBE": [8.8, 9.7, 10.4], "range": [3.8, 3.1, 2.7], "range_without_RPBE": [1.4, 1.2, 1.0]}}, "backward": {"rev-vdW-DF2_zero_point_change_to_the_top_eV": -0.01, "rev-vdW-DF2_prefactor_over_the_top_at_300_°C_per_s": "2.7e+11", "log10_rate_constant_per_s": {"rev-vdW-DF2": [-0.4, 1.6, 3.1], "r²SCAN+rVV10": [-0.4, 1.7, 3.1], "optB88-vdW": [-0.6, 1.5, 3.0], "RPBE": [-6.0, -2.9, -0.8], "range": [5.6, 4.6, 3.9], "range_without_RPBE": [0.2, 0.2, 0.1]}}, "from_the_gas": {"about": "Of an ideal gas that is trapped at every collision, and then either leaves or takes this step, on 15 sites a nm².", "collisions_per_site_and_s_at_10_Pa": [5200.0, 4700.0, 4400.0], "log10_chance_per_collision": {"rev-vdW-DF2": [0.0, 0.0, -0.1], "r²SCAN+rVV10": [0.0, 0.0, -0.2], "optB88-vdW": [0.0, 0.0, 0.0], "RPBE": [-18.1, -16.2, -14.8], "range": [18.1, 16.2, 14.8], "range_without_RPBE": [0.0, 0.0, 0.2]}}}, "in_rev-vdW-DF2": {"apart": {"Al(iPr-amd)Cl2*": "C to 1 Al; N to 1 Al (×2)", "AlCl2*": "Al to 2 Al; Cl to 1 Al", "iPr-amd*": "N to 1 Al (×2)"}, "along_the_path": {"before": {"eV_against_the_top_on_the_structures_mesh": -0.44, "parting_Al1–N7_Å": 1.95, "bonded": "Al to 2 Al; N to 1 Al; Cl to 1 Al"}, "top": {"eV_against_the_top_on_the_structures_mesh": 0.0, "parting_Al1–N7_Å": 2.69, "bonded": "Al to 2 Al; N to 1 Al (×2); Cl to 1 Al"}, "after": {"eV_against_the_top_on_the_structures_mesh": -0.88, "parting_Al1–N7_Å": 4.5, "bonded": "Al to 2 Al; N to 1 Al (×2); Cl to 1 Al"}}, "at_the_top": {"bonds_to_the_slab_Å": {"Al1–Al(s)": [2.55, 2.98], "N7–Al(s)": [2.13], "N18–Al(s)": [1.98], "Cl30–Al(s)": [2.45]}, "own_bonds_Å": {"C2–C6": 1.51, "C6–N7": 1.36, "N7–C8": 1.51, "C8–C10": 1.54, "C8–C14": 1.53, "C6–N18": 1.34, "N18–C19": 1.5, "C19–C21": 1.53, "C19–C25": 1.53, "Al1–Cl29": 2.16, "Al1–Cl30": 2.31}, "bader_charge_e": -1.75, "bader_charges_e": {"Al1": 1.0, "C2": 0.02, "C6": 0.93, "N7": -1.31, "C8": 0.3, "C10": 0.01, "C14": 0.01, "N18": -1.35, "C19": 0.31, "C21": 0.01, "C25": 0.02, "Cl29": -0.81, "Cl30": -0.89}, "work_function_eV": {"clean": 3.88, "with_it": 3.58}, "largest_move_of_a_slab_atom_Å": 0.42, "wavenumbers_cm-1": "105i 41 45 60 71 89 100 107 112 120 139 146 149 158 166 187 191 200 221 235 246 250 283 311 318 339 401 408 425 441 467 469 570 575 697 747 794 858 895 901 916 932 937 992 1004 1014 1079 1109 1114 1118 1136 1158 1273 1275 1300 1328 1346 1347 1356 1371 1375 1401 1412 1420 1422 1431 1432 1439 1441 1443 1458 1467 1469 2759 2852 2929 2931 2939 2949 2971 2990 2991 2999 3001 3025 3026 3031 3067 3077 3132", "structure_Å": "Al1 0.00 0.00 2.40; C2 -0.58 3.21 4.35; H3 -1.43 2.71 4.83; H4 0.32 2.96 4.92; H5 -0.74 4.29 4.40; C6 -0.46 2.79 2.91; N7 0.76 2.58 2.34; C8 2.02 2.96 3.08; H9 2.79 2.74 2.32; C10 2.41 2.15 4.33; H11 3.49 1.95 4.30; H12 1.90 1.19 4.40; H13 2.22 2.71 5.26; C14 2.11 4.47 3.36; H15 1.50 4.77 4.22; H16 3.16 4.72 3.60; H17 1.82 5.07 2.49; N18 -1.57 2.59 2.18; C19 -2.94 2.66 2.77; H20 -3.59 2.65 1.87; C21 -3.33 3.98 3.46; H22 -4.42 4.11 3.36; H23 -2.85 4.84 2.97; H24 -3.09 4.00 4.53; C25 -3.36 1.43 3.57; H26 -4.45 1.48 3.75; H27 -2.86 1.33 4.54; H28 -3.16 0.51 2.99; Cl29 -0.43 -0.24 4.50; Cl30 2.24 -0.56 2.33; Al(s) -0.89 -0.39 0.04; Al(s) 1.78 0.04 0.01; Al(s) 1.09 2.65 0.24; Al(s) -1.57 2.32 0.22"}}, "notes": ["Whatever has over nine atoms other than H is in a wider cell than the rest. Each energy is taken against its own cell's clean slab.", "In RPBE the reactant lies above the free molecule at this structure, so that method's rates here mean little.", "No barrier was sought between the gas and its adsorbed state."], "run_times": ["a search for a fragment's poses with the learned potential PET-MAD (174 atoms): 1,417 s on 16 vCPUs (Intel Xeon).", "a search for a step's saddles with the learned potential PET-MAD (174 atoms): 6,004 s on 16 vCPUs (Intel Xeon).", "rev-vdW-DF2 search for a saddle and its ends in our DFT code, with the learned potential PET-MAD choosing the steps, 2 runs (174 atoms): 1,718 to 2,127 s each on 16 vCPUs (AMD EPYC, Intel Xeon).", "rev-vdW-DF2 relaxation of a slab in our DFT code (144 atoms): 128 s on 16 vCPUs (Intel Xeon).", "rev-vdW-DF2 single point on a slab in our DFT code, with a search for lower electronic states, 2 runs (144 atoms): 99 to 707 s each on 16 vCPUs (AMD EPYC, Intel Xeon).", "r²SCAN+rVV10 single point on a slab in our DFT code, with a search for lower electronic states, 2 runs (144 to 174 atoms): 380 to 482 s each on 16 vCPUs (Intel Xeon).", "optB88-vdW single point on a slab in our DFT code, with a search for lower electronic states, 2 runs (144 to 174 atoms): 102 to 166 s each on 16 vCPUs (AMD EPYC, Intel Xeon).", "RPBE single point on a slab in our DFT code, with a search for lower electronic states, 2 runs (144 to 174 atoms): 76 to 92 s each on 16 vCPUs (AMD EPYC).", "searches for saddles and their ends with a learned potential, and not DFT (174 atoms): 20 s on one shared H100.", "a run of our DFT code that needed more memory (174 atoms): 592 s on 16 vCPUs (Intel Xeon).", "rev-vdW-DF2 single point on a slab in our DFT code, with a search for lower electronic states (174 atoms): 388 s on 32 vCPUs (Intel Xeon).", "rev-vdW-DF2 force constants of an adsorbate by finite differences in our DFT code, 5 runs (174 atoms): 1,313 to 2,006 s each on 16 vCPUs (AMD EPYC, Intel Xeon)."]}